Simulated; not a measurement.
{"formula": "Rh2IrPt9", "space_group": "P4/mmm", "property": "magnetic ground state among collinear orders", "method": {"name": "r²SCAN", "program": "dft", "known_error": "On metals with no moment on V to Ni or in an f shell in our tests, it told rightly whether a magnet has a net moment or is an antiferromagnet in 4 of 7, gave moments to 7 of 18 that have no magnetic order, and made weak magnets' moments several times too large. Its competing phases and elements may have used any of our builds. Put on one zero, their energies agreed within 0.13 meV per atom in nine of ten, but about one magnetic run in fifty ended in another state."}, "notes": ["The moments are spins alone, and a site's is that within a sphere whose radius is about 0.4 of its atom's shortest bond.", "A label such as Pt1 counts that element's sites, in the structure's order.", "The values with spin–orbit coupling rest on a further run, with no atom moved and the spins started along c. All the others leave it out.", "The polarisation is averaged over about 0.1 eV.", "The magnetic orders were compared without spin–orbit coupling, which is strong on Rh, and can change which is lowest."], "caution": "Some of these results are doubtful; see the notes after them.", "values": {"magnetic_order": "ferromagnetic", "kind_of_order_is_decided_in_this_method": false, "net_moment_μB_per_formula_unit": 1.75, "magnetisation_T": 0.11, "site_moments_μB": {"Rh": 0.38, "Ir": -0.07, "Pt1": 0.03, "Pt2": 0.22, "Pt3": 0.17, "Pt4": 0.08}, "spin_polarisation_at_fermi_level_percent": 5, "with_spin_orbit": {"sizes_of_spin_moments_μB": {"Rh": 0.32, "Pt": 0.11}, "net_spin_moment_μB_per_formula_unit": 1.67}, "without_it_on_the_same_k_points": {"sizes_of_spin_moments_μB": {"Rh": 0.56, "Pt": {"from": 0.14, "to": 0.31}}, "net_spin_moment_μB_per_formula_unit": 3.07}, "list_of_orders": [{"order": "parallel spins (0.5 μB on Rh)", "energy_meV_per_magnetic_atom": 0}, {"order": "spins opposed in none of the Rh–Rh pairs at 3.91 Å and all at 7.80 Å (0.6 μB on Rh and 0.3 μB on Pt)", "energy_meV_per_magnetic_atom": 2.0}, {"order": "spins opposed in half of the Rh–Rh pairs at 3.91 Å and none at 7.80 Å (0.2 μB on Rh and no moment on Pt)", "energy_meV_per_magnetic_atom": 5.9}, {"order": "no moments", "energy_meV_per_magnetic_atom": 6.2}]}, "structure": {"cell": {"a": 3.907, "c": 11.747}, "sites": [["Rh", "2g", 0, 0, 0.3327], ["Ir", "1a", 0, 0, 0], ["Pt", "1c", 0.5, 0.5, 0], ["Pt", "2e", 0, 0.5, 0.5], ["Pt", "2h", 0.5, 0.5, 0.3342], ["Pt", "4i", 0, 0.5, 0.1666]], "relaxed_in": "r²SCAN", "starting_structure": "a calculated one from the Alexandria database"}, "ground_state": {"method": "r²SCAN", "program": "dft", "energy_above_hull_meV_per_atom": 38}, "notes_on_the_results": {"notes": ["By their coarse meshes of k-points, the list's energies can be several meV off.", "The magnetic order is undecided, since the lowest states are too close to rank with confidence. One of them has opposed spins and no net moment, and the values are for another. DFT often gives a metal weak moments that the real one lacks, so this one's may not be real.", "No state is clearly lower than this one, of those found from 35 collinear starts. The list's distances and energies, per magnetic atom, are from rougher runs with fewer k-points, on the structure relaxed from parallel spins. With the two compared states relaxed and with the full k-points, the best other state lies 0.2 meV per magnetic atom lower. That is so slight that parallel spins are shown by convention. The atoms that count as magnetic here are all of the Rh and 2/9 of the Pt.", "Its states at the Fermi level have no value with spin–orbit coupling, since the ground state and the further runs with it and without it don't all have the same net moment, which may or may not be the coupling's doing."]}}